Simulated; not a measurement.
{"formula": "BaPd2", "space_group": "Fd-3m", "property": "phonon spectrum", "method": {"name": "harmonic phonons by finite displacements in r²SCAN", "program": "The DFT code for the forces and phonopy 4.13 for the interpolation, with our own scripts for the force constants and sums", "known_error": "In our tests on crystals that r²SCAN makes metals without moments, the entropy at 298 K was typically 2% from the measured one and at worst 13% too low (13 crystals), the highest optical frequency at Γ, without any longitudinal shift, typically 4% and at worst 14% (14), and the zone's boundary wasn't tested."}, "notes": ["The force constants are from frozen waves at 3 distinct wavevectors, on a superlattice that is at least 11 Å across.", "The electrons are smeared by 0.15 eV, which weakens any anomaly that comes from the Fermi surface.", "The sums over the modes are given whether or not the crystal survives to each temperature, and leave out anharmonicity, thermal expansion and the electrons' part.", "The k-points can move a metal's low modes far: in our tests a denser mesh raised one by half in one metal, and made a large imaginary one real in another.", "An instability that the Fermi surface causes between the calculated wavevectors could be missed, as could a weak one to a uniform strain.", "The Debye temperature is that of a Debye spectrum with the same mean frequency, and can lie far from the usual one, which rests on the sound waves.", "The dispersion's lines are in the reciprocal axes of the conventional cell, and run from Γ up to the wave that doubles the primitive cell. A point with * is interpolated, which is least sure for the lowest branches, and can make a real mode imaginary."], "values": {"has_imaginary_modes": false, "highest_frequency_cm-1": 184, "optical_frequencies_at_gamma_cm-1": [82, 82, 82, 82, 82, 82, 108, 108, 108, 119, 119, 141, 141, 141, 184], "frequencies_at_zone_boundary_cm-1": {"L": [51, 51, 58, 58, 71, 83, 101, 101, 105, 105, 109, 114, 114, 119, 137, 138, 138, 172], "X": [54, 54, 71, 71, 83, 83, 90, 90, 101, 101, 113, 113, 122, 122, 128, 128, 159, 159]}, "dispersion_cm-1": {"(ζ, 0, 0)": {"ζ = 0": [0, 0, 0, 82, 82, 82, 82, 82, 82, 108, 108, 108, 119, 119, 141, 141, 141, 184], "ζ = 1/4*": [21, 21, 36, 79, 79, 84, 84, 84, 84, 104, 110, 110, 117, 121, 140, 140, 142, 182], "ζ = 1/2*": [40, 40, 66, 72, 72, 86, 86, 89, 89, 98, 113, 113, 113, 123, 137, 137, 145, 177], "ζ = 3/4*": [52, 52, 68, 68, 85, 86, 86, 93, 95, 99, 107, 118, 118, 120, 132, 132, 150, 168], "ζ = 1": [54, 54, 71, 71, 83, 83, 90, 90, 101, 101, 113, 113, 122, 122, 128, 128, 159, 159]}, "(ζ, ζ, 0)": {"ζ = 0": [0, 0, 0, 82, 82, 82, 82, 82, 82, 108, 108, 108, 119, 119, 141, 141, 141, 184], "ζ = 1/4*": [19, 29, 53, 78, 79, 80, 82, 84, 89, 104, 108, 112, 117, 122, 139, 139, 142, 181], "ζ = 1/2*": [37, 50, 73, 74, 75, 83, 88, 90, 100, 104, 106, 110, 122, 126, 133, 134, 145, 172], "ζ = 3/4*": [50, 52, 71, 76, 79, 83, 91, 93, 97, 101, 110, 116, 125, 127, 127, 127, 153, 162], "ζ = 1": [54, 54, 71, 71, 83, 83, 90, 90, 101, 101, 113, 113, 122, 122, 128, 128, 159, 159]}, "(ζ, ζ, ζ)": {"ζ = 0": [0, 0, 0, 82, 82, 82, 82, 82, 82, 108, 108, 108, 119, 119, 141, 141, 141, 184], "ζ = 1/8*": [14, 14, 35, 80, 80, 82, 82, 84, 84, 107, 107, 109, 119, 119, 140, 140, 141, 183], "ζ = 1/4*": [28, 28, 64, 74, 74, 82, 83, 89, 89, 106, 106, 113, 120, 120, 139, 139, 142, 179], "ζ = 3/8*": [41, 41, 66, 66, 71, 83, 97, 97, 98, 105, 105, 117, 117, 118, 138, 138, 140, 174], "ζ = 1/2": [51, 51, 58, 58, 71, 83, 101, 101, 105, 105, 109, 114, 114, 119, 137, 138, 138, 172]}}, "density_of_states": {"bin_width_cm-1": 10, "percent_of_modes": [0, 0, 1, 2, 4, 5, 5, 11, 11, 12, 10, 10, 11, 8, 4, 2, 3, 2, 0]}, "mean_frequency_cm-1": 101, "mean_frequency_by_element_cm-1": {"Ba": 87, "Pd": 108}, "debye_temperature_of_the_mean_frequency_K": 194, "widest_gap_cm-1": 0, "zero_point_energy_meV_per_atom": 18.8, "vibrational_free_energy_meV_per_atom": {"50 K": 18, "100 K": 10, "200 K": -19, "298 K": -59, "600 K": -229, "1000 K": -515}, "vibrational_entropy_J_per_K_mol_atoms": {"50 K": 7.4, "100 K": 19.5, "200 K": 35.1, "298 K": 44.7, "600 K": 62.0, "1000 K": 74.7}, "isochoric_heat_capacity_J_per_K_mol_atoms": {"50 K": 13.2, "100 K": 20.8, "200 K": 23.8, "298 K": 24.4, "600 K": 24.8, "1000 K": 24.9}, "isochoric_specific_heat_at_298_K_J_per_g_K": 0.209, "mean_on_site_force_constant_N_per_m": {"Ba": 69, "Pd": 80}, "rms_displacement_along_one_axis_at_298_K_Å": {"Ba": 0.109, "Pd": 0.098}, "rms_displacement_along_one_axis_at_0_K_Å": {"Ba": 0.041, "Pd": 0.041}}, "structure": {"origin_choice": 2, "cell": {"a": 8.013}, "sites": [["Ba", "8a", 0.125, 0.125, 0.125], ["Pd", "16d", 0.5, 0.5, 0.5]], "relaxed_in": "r²SCAN", "starting_structure": "a calculated one from the Materials Project"}, "ground_state": {"method": "r²SCAN", "program": "dft", "energy_above_hull_meV_per_atom": 0, "magnetic_order": "none"}, "notes_on_the_results": {"notes": ["The zone's boundary is listed only where a wave doubles the cell. The softest mode there has 86% of its kinetic energy on Ba and 14% on Pd, and moves the atoms mostly across the wavevector. Ba moves furthest.", "The spectrum has no gap wider than 6 cm⁻¹."]}, "run_times": {"this_property": ["r²SCAN single point (6 atoms, 864 k-points): 12 s on 4 vCPUs (AMD EPYC).", "r²SCAN single point, 7 runs: from 20 s (6 atoms, 864 k-points) to 44 s (12 atoms, 432 k-points) on 16 vCPUs (AMD EPYC), summing to 4.0 min.", "phonopy, phonon spectrum and thermal properties from given force constants (6 atoms): 2 s on 4 vCPUs (AMD EPYC).", "phonopy, phonon density of states from given force constants (6 atoms): 2 s on 4 vCPUs (AMD EPYC).", "phonopy, phonon dispersion from given force constants (6 atoms): 2 s on 4 vCPUs (AMD EPYC).", "Together these used 65 vCPU-minutes."]}}